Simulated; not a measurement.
{"formula": "FeRu3Ir4", "space_group": "C2/m", "property": "Mössbauer parameters", "of": {"nucleus": "99Ru"}, "method": {"name": "r²SCAN", "program": "dft", "known_error": "In our tests its isomer shifts missed 11 measured ones by 0.06 mm/s on average, of a range of 1.9."}, "notes": ["The parameters are for atoms at rest. Velocities are for the γ ray of 89.4 keV. The coupling is eQVzz, for the excited level's tabulated quadrupole moment Q of +231 mb (Stone, IAEA, INDC(NDS)-0833, 2021). A site's number counts its element's sites in the structure's order.", "The hyperfine field rests on the calculated magnetic order, leaves out its orbital and dipolar parts, which can be as large, and isn't given as a value. In our tests on two oxides, with parallel spins, it was 0.9 and 2.9 times the measured one.", "The isomer shift is against Ru metal, from the density at the nucleus by a straight line that is fitted to the measured shifts of 11 sites. Four of those are complex ions, which we calculated in salts of our own choice. We haven't compared this nucleus's calculated couplings with measured ones.", "Spin–orbit coupling is left out, which can move the gradients at and beside Ir. In our tests it moved some heavy elements' by next to nothing, and Bi's in Bi₂Se₃ by over half.", "The gradients are those of the magnetic state, whose order, uneven filling of the orbitals or slight distortion can give a site a gradient or an asymmetry that the structure's symmetry forbids.", "Where the asymmetry is near 1, the signs and Vzz's axis say little.", "The remaining notes are on the crystal's structure and ground state.", "r²SCAN puts the magnetic metals Cr, Fe and Co too low in energy beside many of their compounds, so one that has been made can seem unstable, most of all where that element is among its competing phases.", "r²SCAN can give a metal moments that are too large, or that the real one lacks, and can choose the wrong order."], "values": {"sites": {"Ru1": {"isomer_shift_mm_per_s": -0.13, "quadrupole_coupling_mm_per_s": 0.13, "Vzz_1e21_V_per_m2": 1.7, "asymmetry": 0.42, "Vzz_axis": "at 32° to its shortest bond (to Ir)", "contact_hyperfine_field_T": null}, "Ru2": {"isomer_shift_mm_per_s": -0.1, "quadrupole_coupling_mm_per_s": -0.05, "Vzz_1e21_V_per_m2": -0.65, "asymmetry": 0.9, "Vzz_axis": "along c", "contact_hyperfine_field_T": null}}, "mean_isomer_shift_mm_per_s": -0.11}, "structure": {"cell": {"a": 17.651, "b": 2.694, "c": 4.644, "beta": 94.79}, "sites": [["Fe", "2a", 0, 0, 0], ["Ru", "2d", 0, 0.5, 0.5], ["Ru", "4i", 0.2483, 0, 0.7524], ["Ir", "4i", 0.1246, 0, 0.3777], ["Ir", "4i", 0.3751, 0, 0.1237]], "relaxed_in": "r²SCAN", "starting_structure": "a calculated one from the Alexandria database"}, "ground_state": {"method": "r²SCAN", "program": "dft", "energy_above_hull_meV_per_atom": 74, "magnetic_order": "antiferromagnetic"}, "notes_on_the_results": {"notes": ["At Ru1, a coarser mesh of k-points changes the quadrupole coupling by 0.01 mm/s.", "At Ru1 the calculation gives a contact hyperfine field of zero.", "At Ru2 the calculation gives a contact hyperfine field of size 0.5 T.", "By Löwdin's projections, Ru1's d orbitals hold 7.32 electrons, and dxy + dx²−y² − (dxz + dyz)/2 − dz² is +0.11, with z along the axis of Vzz; Ru2's d orbitals hold 7.20 electrons, and dxy + dx²−y² − (dxz + dyz)/2 − dz² is −0.03, with z along the axis of Vzz. These counts move charge from anions to cations, so they compare only between sites with like neighbours, and to about 0.03 electron. A positive imbalance makes Vzz more positive, but uneven p orbitals, which aren't counted, often outweigh it."]}, "run_times": {"this_property": ["r²SCAN single point with electric field gradients, 2 runs (16 atoms, spin-polarised): 2.7 min (480 k-points) and 3.3 min (1,000 k-points) on 16 vCPUs.", "r²SCAN single point (16 atoms, 480 k-points, spin-polarised): 2.3 min on 16 vCPUs (AMD EPYC).", "Together these used 2.2 vCPU-hours."]}}